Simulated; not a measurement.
{"property": "core-level binding energies and their shifts (XPS)", "surface": "dried amorphous SiO₂, with strained, exposed Si and 1.4 free OH per nm²", "species": "Hacac (acetylacetone (enol)), after a reaction on the surface. It is split into C5H7O2 (bonded to the surface's Si) and H (bonded to the surface's O). Within the adsorbate 1 O–H bond opened. Within the slab 1 Si–O bond opened.", "structure_from": "r²SCAN+rVV10 in our DFT code relaxed it, after a search with a learned potential. That search was for the whole adsorbate and met this product on the way, so other products may lie lower, and the barrier to it wasn't calculated.", "series": ["Core levels of the products of the adsorption of the β-diketones on dried amorphous SiO₂, with strained, exposed Si and 1.4 free OH per nm², changing the end groups", "Core levels of the products of the adsorption of Hacac on amorphous SiO₂, changing how the surface is ended"], "slab": "The slab was cut from a glass that the learned potential PET-MAD-S 1.6 quenched from the melt, and that r²SCAN+rVV10 relaxed to zero stress. Its lower part is held, and the cut bonds there are capped with H or OH. That potential chose which silanols to condense, and annealed the top, and r²SCAN+rVV10 then chose among several forms. Here its cell has 60 O, 29 Si, 16 H and 5 C in all, on 1.45 nm², which makes 0.69 of the added species per nm². This is one patch of 1.5 nm² of one glass, whose sites differ from each other and from other patches'. It has strained small rings, and hollows about 5 Å deep. Its two silanols are a vicinal pair, with no hydrogen bond. One top Si is strongly flattened, and may be unusually reactive. The clean face is metastable, as a rearranged form of a slab of 95 atoms lies about 2.4 eV lower in r²SCAN+rVV10.", "definition": "A binding energy is the energy that takes one electron out of that atom's core shell, with the other electrons relaxed and the nuclei held, as in the main line of an X-ray photoelectron spectrum (XPS). It counts from the clean face's vacuum level, with the substrate's own lines held where they are on the clean face, as spectra are aligned in practice. A measured spectrum counts from the sample's Fermi level, and so lies several eV lower, so it's the distances between the lines here, the substrate's included, that compare with one. A shift is this line less the other, so that a positive one is a higher binding energy. Its initial-state part is the change in the depth of the shell's Kohn–Sham level without a hole, and its final-state part is the rest, which is negative where the hole is better screened. Satellites, multiplets and vibrations are left out.", "method": "Plane-wave PAW DFT in VASP 6.6.1, in r²SCAN, HSE06 and PBEsol, all on that one structure, with a cutoff of 450 eV, real-space projectors, Gaussian smearing of 0.05 eV, the Γ point, and the Coulomb kernel cut off across the vacuum. The PAW files are O, Si_GW, H and C. Each energy is the difference of two self-consistent total energies, with and without the hole (ΔSCF). The hole is spherical and has no spin, and the rest of the core is frozen. The runs have no spin. The electron leaves the slab. Our own classical correction turns the thin slab, with a hole in every cell, into a thick solid with one hole. It treats the hole as a charge in a layered dielectric (after Komsa and Pasquarello, Phys. Rev. Lett. 110, 095505, 2013), whose permittivity is the slab's own answer to a field in r²SCAN. With a hole the bands' fillings are held, with few or no empty bands, so VASP's warnings of too few bands and of their order are expected. The energy is minimised until a step gains under 3 meV, or for at most 16 steps (twice, if those still gain over 30), in PBEsol from the ground state's orbitals, and then in each other functional from the last one's. That aims at the state which grows out of the ground state, though where the hole pulls an empty level down, electrons can drift into it. Charges are Bader's, from critic2, and count the hole's own. They're only a rough guide to a shift, since a hole makes its atom's basin swell, and the border between two atoms of one element moves easily. So a species' gain of Bader electrons overstates what the hole draws from the slab, most of all where its atom is bonded to the surface. A bond here is a distance within about 0.4 Å of the sum of two covalent radii.", "scale": "The calculation gives only differences, so each functional is made to match one measured line of each element, which no shift depends on: O 1s at 539.9 eV in H2O gas (as given by Ozaki et al., 2016); C 1s at 290.84 eV in CH4 gas (as given by Wang and Chong, 2025); Si 2p3/2 at 107.1 eV in SiH4 gas (our estimate from the 107.3 eV that Ozaki et al., 2016 give for Si 2p, which we take for the doublet's centre).", "known_errors": "Our lab check was on OH, water and small molecules on oxides, half of them on TiO₂. r²SCAN missed 14 measured shifts between two lines of one element in one sample by 0.30 eV on average, or 11% of their mean size (HSE06 by 0.31 eV and PBEsol by 0.29 eV), and by 1.1 at most, and had the right sign in 14 of the 14 of 0.2 eV or more. It missed 4 distances between lines of unlike elements by 0.34 eV on average, or 0.16% (HSE06 by 0.26 eV and PBEsol by 0.53 eV), and by 0.5 at most. That met our own marks. It had no case like this one, with such a species on this sort of substrate, so these values' errors may be larger. On the molecules by which we chose the PAW files, r²SCAN's shifts differed on average from those of all-electron PySCF, whose whole core relaxes, by 0.03 eV for O (2%; 8 molecules; 0.05 eV in the final-state part alone), 0.05 eV for C (1%; 10 molecules; 0.03 eV in the final-state part alone) and 0.18 eV for Si (7%; 6 molecules; 0.11 eV in the final-state part alone). In tests on a few insulators and semiconductors, a line moved by 0.03 eV on average and 0.16 at most with the holes twice as far apart, at the same coverage (21 holes, in PBEsol); by 0.03 eV on average and 0.10 at most with a thicker slab (9 holes, in PBEsol); by 0.01 eV on average and 0.08 at most with a finer k-mesh (15 holes, in PBEsol); by 0.03 eV on average and 0.13 at most with a cutoff of 600 eV and exact projectors (9 holes, in r²SCAN). Between our thin slabs of one compound, the distance of the substrate's own lines from each other varies by up to about 0.4 eV (0.7 in SrTiO₃). No shift of a surface species from a free molecule was checked against measurements, and such a one also has the error of the face's vacuum level. The lines are for this coverage, and include the field of the species in the other cells. In three PBEsol tests outside metals, a quarter of the coverage moved a line by 0.14 to 0.37 eV, or 14 to 27% of the species' change to the vacuum level. A line also depends on its structure: bonds 0.02 Å shorter moved one molecule's Hf 4f by 0.22 eV.", "substrate": {"about": "Its own lines are of a hole on one atom near the clean slab's middle, which is only 5 Å under its outermost atoms, moved by their initial-state shifts to the mean of that element's atoms there.", "binding_energy_eV": {"Si 2p3/2": {"r²SCAN": 108.81, "HSE06": 108.85, "PBEsol": 108.57}, "O 1s": {"r²SCAN": 538.17, "HSE06": 538.16, "PBEsol": 538.18}}, "standard_deviation_of_those_atoms'_levels_in_r²SCAN_eV": {"Si": 0.18, "O": 0.16}, "electronic_permittivity_in_the_slab's_middle_in_r²SCAN": 2.3, "change_of_the_vacuum_level_from_the_clean_face's_in_r²SCAN_eV": -0.96}, "lines": [{"line": "O 1s", "atom": "O1", "which_is": "O in C5H7O2, bonded to C, and to Si of the surface", "atoms_like_it_with_itself": 1, "bond_lengths_ang": {"C": [1.27], "surface Si": [1.92]}, "height_over_the_clean_face's_outermost_heavy_atom_ang": -1.0, "binding_energy_eV": {"r²SCAN": 538.46, "HSE06": 538.45, "PBEsol": 538.48}, "shifts": [{"from": "the substrate's own line", "eV": {"r²SCAN": 0.29, "HSE06": 0.29, "PBEsol": 0.31}, "initial-state_part_in_r²SCAN_eV": 0.94, "final-state_part_in_r²SCAN_eV": -0.65}, {"from": "free Hacac's O bonded to C", "eV": {"r²SCAN": 1.25, "HSE06": 1.27, "PBEsol": 1.16}, "initial-state_part_in_r²SCAN_eV": 2.13, "final-state_part_in_r²SCAN_eV": -0.88}], "in_r²SCAN": {"bader_charge_without_and_with_the_hole_e": [-1.29, -0.78], "species'_gain_of_bader_electrons_with_the_hole": 0.12, "correction_for_the_hole's_images_already_included_eV": 2.3}}, {"line": "O 1s", "atom": "O2", "which_is": "O in C5H7O2, bonded to C, and to Si of the surface", "atoms_like_it_with_itself": 1, "bond_lengths_ang": {"C": [1.3], "surface Si": [1.74]}, "height_over_the_clean_face's_outermost_heavy_atom_ang": 0.4, "binding_energy_eV": {"r²SCAN": 539.17, "HSE06": 539.15, "PBEsol": 539.17}, "shifts": [{"from": "the substrate's own line", "eV": {"r²SCAN": 1.0, "HSE06": 0.99, "PBEsol": 0.99}, "initial-state_part_in_r²SCAN_eV": 1.39, "final-state_part_in_r²SCAN_eV": -0.39}, {"from": "free Hacac's O bonded to C", "eV": {"r²SCAN": 1.96, "HSE06": 1.97, "PBEsol": 1.84}, "initial-state_part_in_r²SCAN_eV": 2.57, "final-state_part_in_r²SCAN_eV": -0.61}], "in_r²SCAN": {"bader_charge_without_and_with_the_hole_e": [-1.35, -0.79], "species'_gain_of_bader_electrons_with_the_hole": 0.13, "correction_for_the_hole's_images_already_included_eV": 2.34}}, {"line": "C 1s", "atom": "C3", "which_is": "C in C5H7O2, bonded to O and 2 C", "atoms_like_it_with_itself": 2, "bond_lengths_ang": {"O": [1.27], "C": [1.41, 1.49]}, "height_over_the_clean_face's_outermost_heavy_atom_ang": -0.2, "doubt": "Its energy was slow to settle, probably as electrons drifted into a level that the hole pulls down. So every functional's value may include some or all of that transfer, and a measured line may be split, or lie higher. ", "binding_energy_eV": {"r²SCAN": 293.61, "HSE06": 293.89, "PBEsol": 293.49}, "shifts": [{"from": "free Hacac's C bonded to O and 2 C (the mean of 2 such atoms, at 292.87 eV in r²SCAN)", "eV": {"r²SCAN": 0.74, "HSE06": 0.84, "PBEsol": 0.64}, "initial-state_part_in_r²SCAN_eV": 1.7, "final-state_part_in_r²SCAN_eV": -0.96}], "in_r²SCAN": {"bader_charge_without_and_with_the_hole_e": [0.73, -0.34], "species'_gain_of_bader_electrons_with_the_hole": 0.18, "range_of_the_like_atoms'_initial-state_shifts_from_this_one_eV": [0.0, 0.16], "correction_for_the_hole's_images_already_included_eV": 2.32}}, {"line": "C 1s", "atom": "C4", "which_is": "C in C5H7O2, bonded to 3 H and C", "atoms_like_it_with_itself": 1, "bond_lengths_ang": {"H": [1.09, 1.09, 1.09], "C": [1.49]}, "height_over_the_clean_face's_outermost_heavy_atom_ang": -0.3, "binding_energy_eV": {"r²SCAN": 291.09, "HSE06": 291.16, "PBEsol": 291.02}, "shifts": [{"from": "free Hacac's C bonded to 3 H and C (the mean of 2 such atoms, at 291.05 eV in r²SCAN, which lie from 290.88 to 291.21)", "eV": {"r²SCAN": 0.05, "HSE06": 0.07, "PBEsol": -0.02}, "initial-state_part_in_r²SCAN_eV": 0.89, "final-state_part_in_r²SCAN_eV": -0.84}], "in_r²SCAN": {"bader_charge_without_and_with_the_hole_e": [0.04, -1.14], "species'_gain_of_bader_electrons_with_the_hole": 0.09, "correction_for_the_hole's_images_already_included_eV": 2.3}}, {"line": "C 1s", "atom": "C5", "which_is": "C in C5H7O2, bonded to 3 H and C", "atoms_like_it_with_itself": 1, "bond_lengths_ang": {"H": [1.09, 1.09, 1.09], "C": [1.48]}, "height_over_the_clean_face's_outermost_heavy_atom_ang": 2.5, "binding_energy_eV": {"r²SCAN": 291.8, "HSE06": 291.86, "PBEsol": 291.72}, "shifts": [{"from": "free Hacac's C bonded to 3 H and C (the mean of 2 such atoms, at 291.05 eV in r²SCAN, which lie from 290.88 to 291.21)", "eV": {"r²SCAN": 0.75, "HSE06": 0.77, "PBEsol": 0.68}, "initial-state_part_in_r²SCAN_eV": 1.39, "final-state_part_in_r²SCAN_eV": -0.64}], "in_r²SCAN": {"bader_charge_without_and_with_the_hole_e": [0.04, -1.12], "species'_gain_of_bader_electrons_with_the_hole": 0.09, "correction_for_the_hole's_images_already_included_eV": 2.55}}, {"line": "C 1s", "atom": "C6", "which_is": "C in C5H7O2, bonded to H and 2 C", "atoms_like_it_with_itself": 1, "bond_lengths_ang": {"H": [1.08], "C": [1.38, 1.41]}, "height_over_the_clean_face's_outermost_heavy_atom_ang": 0.9, "binding_energy_eV": {"r²SCAN": 290.95, "HSE06": 290.99, "PBEsol": 290.97}, "shifts": [{"from": "free Hacac's C bonded to H and 2 C", "eV": {"r²SCAN": 0.81, "HSE06": 0.83, "PBEsol": 0.73}, "initial-state_part_in_r²SCAN_eV": 1.61, "final-state_part_in_r²SCAN_eV": -0.8}], "in_r²SCAN": {"bader_charge_without_and_with_the_hole_e": [0.11, -1.26], "species'_gain_of_bader_electrons_with_the_hole": 0.12, "correction_for_the_hole's_images_already_included_eV": 2.39}}, {"line": "Si 2p3/2", "atom": "Si7", "which_is": "surface Si bonded to 3 O, and to 2 O of the species", "atoms_like_it_with_itself": 1, "bond_lengths_ang": {"O": [1.64, 1.65, 1.7], "species O": [1.74, 1.92]}, "height_over_the_clean_face's_outermost_heavy_atom_ang": -1.4, "binding_energy_eV": {"r²SCAN": 109.35, "HSE06": 109.41, "PBEsol": 109.08}, "shifts": [{"from": "the substrate's own line", "eV": {"r²SCAN": 0.54, "HSE06": 0.56, "PBEsol": 0.5}, "initial-state_part_in_r²SCAN_eV": 0.73, "final-state_part_in_r²SCAN_eV": -0.19}], "in_r²SCAN": {"bader_charge_without_and_with_the_hole_e": [3.24, 3.41], "correction_for_the_hole's_images_already_included_eV": 2.21}}, {"line": "O 1s", "atom": "O8", "which_is": "surface O bonded to H and Si", "atoms_like_it_with_itself": 1, "bond_lengths_ang": {"H": [0.96], "Si": [1.62]}, "height_over_the_clean_face's_outermost_heavy_atom_ang": -0.8, "binding_energy_eV": {"r²SCAN": 538.37, "HSE06": 538.36, "PBEsol": 538.32}, "shifts": [{"from": "the substrate's own line", "eV": {"r²SCAN": 0.2, "HSE06": 0.2, "PBEsol": 0.14}, "initial-state_part_in_r²SCAN_eV": -0.26, "final-state_part_in_r²SCAN_eV": 0.46}], "in_r²SCAN": {"bader_charge_without_and_with_the_hole_e": [-1.46, null], "correction_for_the_hole's_images_already_included_eV": 2.21}}], "agreement_of_the_functionals": {"shifts_whose_sign_they_agree_on": 9, "shifts_whose_sign_they_disagree_on": 0, "other_shifts_within_0.1_eV_of_zero_in_one_or_more": 1, "their_mean_span": "0.09 eV, or 11% of the shifts' mean size"}, "clean_face's_top_atoms'_binding_energies_in_r²SCAN_eV": ["O bonded to H and Si, 0.3 Å deep: 538.64", "Si bonded to 4 O, 1.1 Å deep: 109.34", "O bonded to 2 Si, 1.6 Å deep: 537.91"], "structure": {"about": "In Å, with z along the outward normal. The atoms with lines are numbered, and the rest of the species and the slab's nearest atoms follow.", "cell_ang": [[12.048, 0.0, 0.0], [-0.184, 12.041, 0.0], [0.0, 0.0, 24.0]], "atoms": ["O1 0.00 0.00 0.00", "O2 -2.05 0.08 1.38", "C3 0.59 0.71 0.87", "C4 2.06 0.93 0.72", "C5 -2.11 1.09 3.49", "C6 -0.10 1.24 1.97", "Si7 -1.89 -0.01 -0.35", "O8 6.93 -2.17 0.21", "C -1.38 0.80 2.23", "H 2.26 1.38 -0.26", "H 2.58 -0.03 0.73", "H 2.45 1.57 1.50", "H 0.42 1.84 2.71", "H -2.46 0.15 3.93", "H -1.49 1.62 4.21", "H -3.00 1.68 3.27", "H 7.84 -1.94 0.02", "Si 5.81 -1.17 -0.39", "O -1.51 1.14 -1.46", "O -1.79 -1.56 -0.90", "O -3.55 0.31 -0.41", "H -0.46 3.32 0.96", "O 1.64 0.97 -2.67", "O 4.38 -1.82 0.07", "O 5.80 -1.23 -2.06", "O 6.04 0.38 0.17", "O 2.53 -1.41 -1.62", "O 0.13 -1.17 -2.63", "Si -0.81 -2.30 -2.00", "O -0.13 4.23 0.90", "Si -1.81 1.52 -2.99", "O 1.48 3.63 -2.23", "Si 3.30 -2.62 -0.86", "O 7.89 -2.69 -2.73", "Si -4.77 1.36 -0.36", "Si 1.64 -0.67 -2.76", "Si 1.05 2.39 -3.23", "Si 7.00 -1.41 -3.15", "O -4.24 2.83 0.23", "O 7.84 -0.05 -3.04"]}, "run_times": ["the ground state of a slab in VASP, in PBEsol and then r²SCAN and then HSE06, with its answer to a field (110 atoms): 1,306 s on 16 vCPUs (AMD EPYC).", "a core hole of a slab in VASP, in PBEsol and then r²SCAN and then HSE06, 8 runs (110 atoms): 501 to 860 s each on 16 vCPUs (AMD EPYC, Intel Xeon)."]}